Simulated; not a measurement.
{"formula": "Mn3Pt12Ag", "space_group": "P4/mmm", "property": "relaxed structure and formation energy", "method": {"name": "r²SCAN", "program": "our DFT code", "known_error": "On magnetic metals in our tests, it missed measured formation enthalpies by 0.08 eV per atom and volumes by 2% on average. Its competing phases and elements may have used any of our builds. Put on one zero, their energies agreed within 0.13 meV per atom in nine of ten, but about one magnetic run in fifty ended in another state."}, "notes": ["A learned potential took the relaxation's first steps, and DFT finished it. No distortion of lower symmetry was looked for, except any that an order of spins or orbitals brings, so the crystal may be unstable against one.", "The values with spin–orbit coupling rest on a further run, with no atom moved and the spins started along c. All the others leave it out. In our tests on six compounds, our DFT code and VASP differed by 0.01 eV per atom on average in the coupling's effect on the formation energy.", "The hull is built from a list of measured and predicted phases of these elements, in the same method. Most of those were relaxed by a learned potential and then loosely by DFT, which in a few left the potential's cell as it was.", "In our tests the cohesive energies of 22 transition metals missed by 0.4 eV per atom on average, and a compound carries its elements' errors in proportion.", "The states at the Fermi level are averaged over about 0.1 eV.", "A label such as Mn1 counts that element's sites, in the structure's order.", "The formation energy is relative to antiferromagnetic δ-Mn (lower in r²SCAN than its usual form), fcc Pt and fcc Ag.", "Our list of phases has no other structure of this formula, so none was compared.", "r²SCAN can give a metal moments that are too large, or that the real one lacks, and can choose the wrong order."], "values": {"formation_energy_eV_per_atom": -0.385, "energy_above_hull_meV_per_atom": 16, "cohesive_energy_eV_per_atom": 5.43, "band_gap_eV": 0.0, "states_at_fermi_level_per_eV_per_atom": 0.78, "unenhanced_sommerfeld_coefficient_mJ_per_K2_per_mol_of_atoms": 1.84, "density_g_per_cm3": 17.94, "volume_Å3_per_atom": 15.12, "magnetic_order": "antiferromagnetic", "kind_of_order_is_decided_in_this_method": true, "net_moment_μB_per_formula_unit": 0.0, "formation_energy_with_spin_orbit_eV_per_atom": -0.363, "band_gap_with_spin_orbit_eV": 0.0, "states_at_fermi_level_with_spin_orbit_per_eV_per_atom": 0.81, "dimensions_of_bonding": 3, "is_polar": false, "nearest_neighbours_Å": {"Mn–Pt": 2.75, "Pt–Pt": 2.75, "Pt–Ag": 2.77}, "neighbours": {"Mn1 and Mn2": "12 Pt at 2.75 to 2.77 Å [cuboctahedron]", "Pt1, Pt3 and Pt4": "8 Pt at 2.75 to 2.77 Å and 4 Mn at 2.76 to 2.77 Å [cuboctahedron]", "Pt2": "4 Ag at 2.77 Å and 8 Pt at 2.83 Å [cuboctahedron]", "Pt5": "2 Mn at 2.75 Å, 8 Pt (2 at 2.75, 4 at 2.77 and 2 at 2.83 Å) and 2 Ag at 2.83 Å [cuboctahedron]", "Ag": "12 Pt (4 at 2.77 and 8 at 2.83 Å) [cuboctahedron]"}, "shortest_distances_of_other_pairs_Å": {"Mn–Mn": 3.9, "Ag–Ag": 3.92, "Mn–Ag": 3.96}, "lowest_mixture_of_other_formulas": [{"formula": "MnPt3", "space_group": "Pm-3m", "share_of_atoms": 0.5, "formation_energy_eV_per_atom": -0.515, "structure_is_from": "the Materials Project"}, {"formula": "MnPt5", "space_group": "Cmmm", "share_of_atoms": 0.375, "formation_energy_eV_per_atom": -0.357, "structure_is_from": "Alexandria"}, {"formula": "PtAg", "space_group": "R-3m", "share_of_atoms": 0.125, "formation_energy_eV_per_atom": -0.082, "structure_is_from": "the Materials Project"}], "energy_above_that_mixture_meV_per_atom": 16}, "structure": {"cell": {"a": 3.923, "c": 15.724}, "sites": [["Mn", "1a", 0, 0, 0], ["Mn", "2g", 0, 0, 0.2482], ["Pt", "1c", 0.5, 0.5, 0], ["Pt", "1d", 0.5, 0.5, 0.5], ["Pt", "2h", 0.5, 0.5, 0.2474], ["Pt", "4i", 0, 0.5, 0.1239], ["Pt", "4i", 0, 0.5, 0.3704], ["Ag", "1b", 0, 0, 0.5]], "relaxed_in": "r²SCAN", "before_relaxation": {"source": "a calculated one from the Alexandria database", "space_group": "P4/mmm", "cell": {"a": 3.941, "c": 15.841}, "sites": [["Mn", "1a", 0, 0, 0], ["Mn", "2g", 0, 0, 0.2486], ["Pt", "1c", 0.5, 0.5, 0], ["Pt", "1d", 0.5, 0.5, 0.5], ["Pt", "2h", 0.5, 0.5, 0.2467], ["Pt", "4i", 0, 0.5, 0.1237], ["Pt", "4i", 0, 0.5, 0.3694], ["Ag", "1b", 0, 0, 0.5]]}}, "run_times": {"relaxation_and_ground_state": ["The learned potential PET-OMat, first guess at the structure, which DFT may not use (16 atoms): 9 s on 4 vCPUs (AMD EPYC).", "Our DFT code, r²SCAN single point, 3 runs (16 atoms, spin-polarised): from 21 s (32 k-points) to 66 s (200 k-points, light settings) on 4 vCPUs (Intel Xeon), summing to 2.4 min.", "Our DFT code, r²SCAN single point, 18 runs (spin-polarised): from 13 s (32 atoms, 100 k-points, light settings) to 2.8 min (32 atoms, 576 k-points) on 16 vCPUs, summing to 13 min.", "Our DFT code, r²SCAN relaxation, 5 runs (spin-polarised, 4 steps): from 12 s (16 atoms, 196 k-points) to 1.9 min (32 atoms, 576 k-points) on 16 vCPUs, summing to 5.8 min.", "Our DFT code, r²SCAN single point with band energies (32 atoms, 576 k-points, bands at 77 k-points, spin-polarised): 5.1 min on 16 vCPUs (Intel Xeon).", "Our DFT code, r²SCAN single point with density of states (32 atoms, 64 k-points, 512-point k-mesh for the density of states, spin-polarised): 71 s on 16 vCPUs (Intel Xeon).", "Our DFT code, r²SCAN+SOC single point with density of states (32 atoms, 64 k-points, 512-point k-mesh for the density of states): 5.0 min on 16 vCPUs (Intel Xeon).", "Together these used 8.1 vCPU-hours."]}}